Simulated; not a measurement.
{"formula": "K2CdHfTe4", "space_group": "P2/m", "property": "relaxed structure and formation energy", "method": {"name": "r²SCAN+rVV10", "program": "dft"}, "notes": ["A learned potential took the relaxation's first steps, and DFT finished it. No distortion of lower symmetry was looked for, except any that an order of spins or orbitals brings, so the crystal may be unstable against one.", "The values with spin–orbit coupling rest on a further run, with no atom moved. All the others leave it out.", "The hull is built from a list of measured and predicted phases of these elements, in the same method. Most of those were relaxed by a learned potential and then loosely by DFT, which in a few left the potential's cell as it was.", "In our tests the cohesive energies of 22 transition metals missed by 0.4 eV per atom on average, and a compound carries its elements' errors in proportion.", "A label such as K1 counts that element's sites, in the structure's order.", "The formation energy is relative to bcc K, hcp Cd, hcp Hf and trigonal Te.", "Our list of phases has no other structure of this formula, so none was compared."], "caution": "Some of these results are doubtful; see the notes after them.", "values": {"formation_energy_eV_per_atom": -0.976, "energy_above_hull_meV_per_atom": 36, "cohesive_energy_eV_per_atom": 3.46, "band_gap_eV": 0.45, "gap_is_direct": false, "least_direct_gap_eV": 0.54, "density_g_per_cm3": 5.58, "volume_Å3_per_atom": 32.71, "magnetic_order": "none", "formation_energy_with_spin_orbit_eV_per_atom": -0.97, "band_gap_with_spin_orbit_eV": 0.42, "least_direct_gap_with_spin_orbit_eV": 0.54, "dimensions_of_bonding": 3, "is_polar": false, "nearest_neighbours_Å": {"Hf–Te": 2.92, "Cd–Te": 2.96, "K–Te": 3.38}, "neighbours": {"K1": "6 Te (4 at 3.47 and 2 at 3.61 Å) [KTe₆ octahedron, angles 76 to 104°]", "K2": "6 Te (2 at 3.38 and 4 at 3.45 Å) [KTe₆ octahedron, angles 76 to 104°]", "Cd": "6 Te (4 at 2.96 and 2 at 3.18 Å) [CdTe₆ octahedron, angles 83 to 97°]", "Hf": "6 Te (4 at 2.92 and 2 at 2.93 Å) [HfTe₆ octahedron, angles 86 to 94°]", "Te1": "1 Hf at 2.93 Å, 2 Cd at 2.96 Å and 3 K (2 at 3.45 and 1 at 3.61 Å)", "Te2": "2 Hf at 2.92 Å, 1 Cd at 3.18 Å and 3 K (1 at 3.38 and 2 at 3.47 Å)"}, "lowest_mixture_of_other_formulas": [{"formula": "K2HfTe3", "space_group": "C2/m", "share_of_atoms": 0.5, "formation_energy_eV_per_atom": -1.176, "structure_is_from": "OQMD"}, {"formula": "K2Cd3Te4", "space_group": "Pnma", "share_of_atoms": 0.375, "formation_energy_eV_per_atom": -0.804, "structure_is_from": "the Materials Project"}, {"formula": "HfTe2", "space_group": "P-3m1", "share_of_atoms": 0.125, "formation_energy_eV_per_atom": -0.981, "structure_is_from": "the Materials Project"}], "energy_above_that_mixture_meV_per_atom": 36}, "structure": {"cell": {"a": 7.661, "b": 4.265, "c": 8.423, "beta": 108.06}, "sites": [["K", "1a", 0, 0, 0], ["K", "1e", 0.5, 0.5, 0], ["Cd", "1f", 0, 0.5, 0.5], ["Hf", "1g", 0.5, 0, 0.5], ["Te", "2m", 0.2426, 0, 0.6941], ["Te", "2n", 0.2838, 0.5, 0.2938]], "relaxed_in": "r²SCAN+rVV10", "before_relaxation": {"source": "a calculated one from the Alexandria database", "space_group": "P2/m", "cell": {"a": 7.821, "b": 4.308, "c": 8.552, "beta": 108.49}, "sites": [["K", "1a", 0, 0, 0], ["K", "1e", 0.5, 0.5, 0], ["Cd", "1f", 0, 0.5, 0.5], ["Hf", "1g", 0.5, 0, 0.5], ["Te", "2m", 0.2437, 0, 0.6886], ["Te", "2n", 0.2888, 0.5, 0.2949]]}}, "notes_on_the_results": {"notes": ["With a gap as narrow as this crystal's, r²SCAN+rVV10 can put the wrong valley lowest, as it does in Ge.", "Through its 6 Te, Cd shares edges with 2 Cd and 4 Hf. Through its 6 Te, Hf shares edges with 4 Cd and 2 Hf. That count leaves out K.", "No moments survive from a start with parallel spins.", "The band gap is indirect, from the zone-boundary point k = (0.5, 0, 0) to the zone-boundary point k = (0.5, 0, −0.5). The least direct gap lies at the zone-boundary point k = (0.5, 0, −0.5). Here k is in the reciprocal axes of the conventional cell.", "In r²SCAN+rVV10, a gap as narrow as this crystal's is often half the real one, or less."], "on_the_method": {"known_error": "On compounds with a large volume per atom in our tests, it missed measured formation enthalpies by 0.06 eV per atom and volumes by 1.7% on average. Its competing phases and elements may have used any of our builds. Put on one zero, their energies agreed within 0.13 meV per atom in nine of ten, but about one magnetic run in fifty ended in another state."}}, "run_times": {"relaxation_and_ground_state": ["The learned potential PET-MAD, first guess at the structure, which DFT may not use (8 atoms): 7 s on 4 vCPUs (AMD EPYC).", "r²SCAN+rVV10 single point, 3 runs (8 atoms): from 9 s (50 k-points) to 20 s (36 k-points, spin-polarised) on 4 vCPUs (Intel Xeon), summing to 47 s.", "r²SCAN+rVV10 single point (8 atoms, 192 k-points): 11 s on 16 vCPUs (Intel Xeon).", "r²SCAN+rVV10 relaxation (8 atoms, 72 k-points, 5 steps): 7 s on 16 vCPUs (Intel Xeon).", "r²SCAN+rVV10 single point with band energies, 2 runs (8 atoms, 96 k-points): 9 s (bands at 169 k-points) and 9 s (bands at 48 k-points) on 16 vCPUs (Intel Xeon).", "r²SCAN+rVV10 single point with band energies (8 atoms, 96 k-points, bands at 10 k-points): 15 s on 4 vCPUs (Intel Xeon).", "r²SCAN+rVV10+SOC single point with band energies (8 atoms, 50 k-points, bands at 12 k-points): 16 s on 16 vCPUs (Intel Xeon).", "Together these used 18 vCPU-minutes."]}}